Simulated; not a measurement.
{"formula": "NaPuO3", "space_group": "Pnma", "property": "relaxed structure and formation energy", "method": {"name": "r²SCAN+U (U = 1 eV on Pu)", "program": "dft", "known_error": "On 18 oxides and halides of Np and Pu in our tests, each left out of the fit of its elements' energies, it missed measured formation enthalpies by 0.04 eV per atom on average, but, partly against estimated enthalpies, it put some halides 0.05 to 0.27 too low."}, "notes": ["The values with spin–orbit coupling rest on a further run, with no atom moved and the spins started along c. All the others leave it out.", "The hull is built from a list of measured and predicted phases of these elements, in the same method. Most of those were relaxed by a learned potential and then loosely by DFT, which in a few left the potential's cell as it was.", "The energies of the metals with a U, and of O₂, F₂ and Cl₂, each have a shift that is fitted to measured formation enthalpies.", "The density takes Pu's mass number as 244.", "A label such as O1 counts that element's sites, in the structure's order.", "The formation energy is relative to bcc Na, Pu's fitted energy and O₂'s fitted energy.", "The moments on plutonium are the spins alone, without the orbital moment, which opposes the spin and is usually as large or larger. The real moments on plutonium, and their order, may be quite different, or they may vanish.", "Plutonium has no stable isotope, so this crystal is radioactive.", "The formation energy isn't corrected for spin–orbit coupling.", "In our tests on NpO₂ and PuO₂, the gap in r²SCAN+U was 0.9 to 1.4 eV too narrow (against the measured gaps in McCleskey et al., J. Appl. Phys. 113, 013515, 2013).", "r²SCAN+U can choose the wrong magnetic order, or give one to a crystal that really has none."], "caution": "Some of these results are doubtful; see the notes after them.", "structure": {"cell": {"a": 5.85, "b": 8.197, "c": 5.723}, "sites": [["Na", "4c", 0.0383, 0.25, 0.4905], ["Pu", "4a", 0, 0, 0], ["O", "4c", 0.4579, 0.25, 0.601], ["O", "8d", 0.2066, 0.5554, 0.6931]], "relaxed_in": "r²SCAN+U (U = 1 eV on Pu)", "before_relaxation": {"source": "a calculated one from the Open Quantum Materials Database", "space_group": "Pnma", "cell": {"a": 5.842, "b": 8.219, "c": 5.74}, "sites": [["Na", "4c", 0.0387, 0.25, 0.4954], ["Pu", "4a", 0, 0, 0], ["O", "4c", 0.4442, 0.25, 0.6067], ["O", "8d", 0.2121, 0.5601, 0.6758]]}}, "values": {"formation_energy_eV_per_atom": -2.72, "energy_above_hull_meV_per_atom": 70, "band_gap_eV": 0.89, "gap_is_direct": true, "least_direct_gap_eV": 0.89, "density_g_per_cm3": 7.63, "volume_Å3_per_atom": 13.72, "magnetic_order": "ferromagnetic", "kind_of_order_is_decided_in_this_method": true, "net_moment_μB_per_formula_unit": 3.0, "band_gap_with_spin_orbit_eV": 0.81, "dimensions_of_bonding": 3, "is_polar": false, "nearest_neighbours_Å": {"Pu–O": 2.09, "Na–O": 2.38}, "neighbours": {"Na": "8 O at 2.38 to 2.93 Å [2 more O at 3.42 to 3.45 Å]", "Pu": "6 O (2 at 2.09, 2 at 2.14 and 2 at 2.18 Å) [PuO₆ octahedron]", "O1": "2 Pu at 2.14 Å (146° apart) and 2 Na at 2.38 and 2.53 Å", "O2": "2 Pu at 2.09 and 2.18 Å and 3 Na (1 at 2.39, 1 at 2.77 and 1 at 2.93 Å)"}, "shortest_distances_of_other_pairs_Å": {"Na–Pu": 3.39}, "lowest_mixture_of_other_formulas": [{"formula": "Na2PuO4", "space_group": "Pbam", "share_of_atoms": 0.7, "formation_energy_eV_per_atom": -2.438, "structure_is_by_analogy": true}, {"formula": "PuO2", "space_group": "Fm-3m", "share_of_atoms": 0.3, "formation_energy_eV_per_atom": -3.613, "structure_is_from": "the Materials Project"}], "energy_above_that_mixture_meV_per_atom": 70}, "notes_on_the_results": {"notes": ["DFT reaches this structure both by itself and after a learned potential has taken the relaxation's first steps. No distortion of lower symmetry was looked for, except any that an order of spins or orbitals brings, so the crystal may be unstable against one.", "Through its 8 O, Na shares faces with 2 Pu, edges with 4 Na and 4 Pu, and corners with 6 Na and 2 Pu. Through its 6 O, Pu shares faces with 2 Na, edges with 4 Na, and corners with 2 Na and 6 Pu (Pu–O–Pu 146 to 147°).", "Learned potentials relaxed some other structures of this formula and put them higher, and DFT didn't calculate them. The nearest is in space group Pm-3m, and is estimated to lie about 85 meV per atom higher.", "The relaxed crystal is itself among the listed phases, one built by analogy with a form of NaUO₃.", "The gap depends on the magnetic order: on the k-points of the final runs in r²SCAN+U, an order with opposed spins at +7.1 meV per Pu has a gap about 0.5 eV wider than the given order's.", "Occupations of the f shells' natural orbitals, out of 1 for each spin, with U = 1 eV on Pu: Pu, majority 0.98 × 3, 0.35, 0.32, 0.28, 0.04 and minority 0.22, 0.19, 0.18, 0.08, 0.07, 0.06, 0.00. These 5f orbitals are found without spin–orbit coupling, which would mix them, so the real states are combinations of them.", "The electrons with a U may settle in several states, and this is the lowest that a search found in this cell.", "The band gap is direct, at Γ. Both edges of the gap belong to the majority spin."]}, "run_times": {"relaxation_and_ground_state": ["The learned potential PET-OMat, first guess at the structure, which DFT may not use (20 atoms): 10 s on 4 vCPUs (AMD EPYC).", "r²SCAN+U single point, 10 runs (20 atoms): from 61 s (24 k-points, spin-polarised, light settings) to 5.4 min (36 k-points, spin-polarised) on 4 vCPUs (Intel Xeon), summing to 26 min.", "r²SCAN+U single point, 25 runs (spin-polarised): from 45 s (20 atoms, 72 k-points, light settings) to 31 min (80 atoms, 48 k-points) on 16 vCPUs, summing to 87 min.", "r²SCAN+U search for the lowest filling of the orbitals, 3 runs (20 atoms, 8 k-points, spin-polarised, light settings): 55 s to 4.8 min each on 4 vCPUs (Intel Xeon), summing to 10 min.", "r²SCAN+U relaxation, 4 runs (spin-polarised): from 2.8 min (20 atoms, 36 k-points, 7 steps) to 13 min (40 atoms, 96 k-points, 6 steps) on 16 vCPUs (Intel Xeon), summing to 23 min.", "r²SCAN+U single point with band energies, 3 runs (20 atoms, spin-polarised): from 60 s (54 k-points, bands at 16 k-points) to 2.9 min (192 k-points, bands at 115 k-points) on 16 vCPUs (Intel Xeon), summing to 6.7 min.", "r²SCAN+U+SOC single point with band energies (20 atoms, 54 k-points, bands at 16 k-points): 5.3 min on 16 vCPUs (Intel Xeon).", "Together these used 35 vCPU-hours."]}}